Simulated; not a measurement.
{"formula": "Au4InGa2", "space_group": "R-3m", "property": "plasma frequency and Fermi velocity", "method": {"name": "r²SCAN", "program": "The DFT code and BoltzTraP2 26.3.1", "known_error": "In our tests on 28 metals, its plasma frequencies missed the measured ones by 13% in the median and were mostly too high, most of all in the magnets Fe and FeSn, at 1.7 and 2.6 times the measured."}, "notes": ["BoltzTraP2 interpolated the bands from 1118 irreducible k-points. The sums over the Fermi surface are at 300 K, without spin–orbit coupling. The plasma frequency is Drude's, unscreened. All electrons are taken to have one mean free path λ, which isn't calculated. Correlations that make electrons heavier are left out."], "structure": {"cell": {"a": 4.247, "c": 27.454}, "sites": [["Au", "6c", 0, 0, 0.1056], ["Au", "6c", 0, 0, 0.3863], ["In", "3a", 0, 0, 0], ["Ga", "6c", 0, 0, 0.2015]], "relaxed_in": "r²SCAN", "starting_structure": "a calculated one from the Alexandria database"}, "values": {"plasma_frequency_eV": 7.17, "rms_fermi_velocity_1e5_m_per_s": 10.7, "resistivity_times_mean_free_path_1e-16_ohm_m2": 10.6, "lowest_plasma_frequency_eV": 6.52, "highest_plasma_frequency_eV": 7.48, "resistivity_times_mean_free_path_along_best_axis_1e-16_ohm_m2": 9.98, "resistivity_times_mean_free_path_along_worst_axis_1e-16_ohm_m2": 12.2}, "ground_state": {"method": "r²SCAN", "program": "dft", "energy_above_hull_meV_per_atom": 71, "magnetic_order": "none"}, "notes_on_the_results": {"notes": ["The plasma frequency is 7.48 eV in the ab plane and 6.52 along c, with a root mean square of 7.17. On their own k-mesh, these sums have 0.35 states per eV and atom at the Fermi level.", "The resistivity times λ is 9.98 × 10⁻¹⁶ Ω m² in the ab plane and 12.2 along c, with a harmonic mean of 10.6."]}, "run_times": {"this_property": ["r²SCAN single point with band energies, 2 runs (7 atoms, 392 k-points): 17 s (bands at 66 k-points) and 27 s (bands at 169 k-points) on 4 vCPUs (AMD EPYC).", "r²SCAN single point with band energies, 5 runs (7 atoms, 392 k-points): from 12 s (bands at 438 k-points) to 18 s (bands at 1,118 k-points) on 16 vCPUs (AMD EPYC), summing to 74 s.", "BoltzTraP2, band interpolation and Boltzmann transport, 4 runs (7 atoms, 6 bands): from 11 s (169 irreducible k-points) to 20 s (1,118 irreducible k-points) on 4 vCPUs (AMD EPYC), summing to 57 s.", "Together these used 26 vCPU-minutes."]}}